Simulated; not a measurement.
{"formula": "ScIr2", "space_group": "P6_3/mmc", "property": "Bader charges", "method": {"name": "r²SCAN, with Bader's analysis of the density", "program": "our DFT code", "known_error": "In our tests on over 100 crystals, our DFT code's and VASP's mean charges of an element differed by 0.01 e in the median, and by about 0.3 e at most, in perchlorates, where our DFT code's match a calculation with all the electrons."}, "notes": ["Sites are numbered by element in the order of the structure's list, and are given only where an element's atoms differ by 0.05 e or more.", "A Bader charge is not an oxidation state: in a salt it's usually smaller, and in an alloy it also counts how the atoms share the space.", "Our own script averages the atoms' charges, and gives any maximum of the density on a bond between two like atoms of a non-metal or metalloid to those atoms.", "Electrons between the atoms, as in an electride, count as an atom's unless the density has a maximum there.", "The values leave out spin–orbit coupling."], "values": {"mean_charges_e": {"Sc": 1.66, "Ir": -0.83}, "charges_of_unlike_sites_e": {"Ir1": -0.72, "Ir2": -0.87}, "mean_basin_volumes_Å3": {"Sc": 10.6, "Ir": 19.5}}, "structure": {"cell": {"a": 5.204, "c": 8.45}, "sites": [["Sc", "4f", "1/3", "2/3", 0.0691], ["Ir", "2a", 0, 0, 0], ["Ir", "6h", 0.8291, 0.6582, 0.25]], "relaxed_in": "r²SCAN", "starting_structure": "a calculated one from the Open Quantum Materials Database"}, "ground_state": {"method": "r²SCAN", "program": "our DFT code", "energy_above_hull_meV_per_atom": 0, "magnetic_order": "none"}, "run_times": {"this_property": ["Our DFT code, r²SCAN single point with Bader charges (12 atoms, 600 k-points): 28 s on 4 vCPUs (AMD EPYC)."]}}